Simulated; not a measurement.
{"material": "Pt₂Sn₃ on AlN(000-1)", "family": "contacts to nitride semiconductors", "design": {"semiconductor": "AlN", "face": "(000-1)", "contact": "Pt2Sn3"}, "name": "Pt₂Sn₃ on AlN(000-1)", "semiconductor": "AlN", "semiconductor_face": "(000-1)", "contact": "Pt2Sn3", "contact_structure": "relaxed from COD 1522860", "contact_space_group": "P6_3/mmc", "spin": "none, so any magnetic order is left out", "terminating_element": null, "segregated_element": null, "method": "Periodic cells of alternating semiconductor and contact, each with two interfaces and its own orientation of the contact, which takes the strain. The learned potential PET-MAD chose each cell's endings and arrangement. Our DFT code then relaxed all but the semiconductor's middle in r²SCAN (PAW, 480 eV). A barrier joins r²SCAN's Fermi level to the bulk's HSE06 band edges through the electrostatic potential in that middle, with spin–orbit coupling in the valence edge. It is the named face's, and the interface energy is the mean of that face's and the opposite one's. The interface energy is against the bulk semiconductor and the strained contact, whose strain energy is the learned potential's, at the chemical potentials given, and against the pure element for any added atoms. A relaxation has settled once its forces are under 0.12 eV/Å and the next step promises under 0.03 eV, or once they are under 0.35 eV/Å and two steps have gained under 0.03 eV.", "check_against_measurements": {"summary": "This method failed its comparison with measurements on such contacts. Against published electron barriers of 13 contacts on GaN and AlN, it was 1.16 eV off (root mean square), though studies of n-type and p-type layers differ by more than that among themselves. Within one study, the difference between two contacts was 1.00 eV off, which is worse than the 0.42 eV of predicting none. AlGaN₂, BN, most compounds and interface energies are unchecked. That comparison came before the search was made to favour stoichiometric faces, and a rerun of most of its cases was still worse than predicting none. The calculated gaps of GaN and AlN are 3.15 and 5.61 eV, against a measured 3.43 (Liu et al., MRS Proceedings) and 6.02 (Physical Review B 82, 075208, 2010). So these values are this method's, and aren't known to be a real contact's.", "properties": {}}, "notes": ["on this polar face the barrier is rough, as the potential's slope in the semiconductor's middle is followed in a straight line to the face", "every interface is clean and at 0 K; the search lets the outer 3 to 4 Å of each crystal mix, which for a reactive metal can take up most or all of the contact, as that may be only 11 Å thick", "the search is short and can miss the lowest arrangement, and the barriers have no image lowering or band bending", "the k-mesh is shifted to leave out the zone's centre, so states at a band's very edge aren't sampled; a negative barrier means that the Fermi level lies in the band, and its size is rough", "VASP supplied the band edges' small steps from the k-mesh to the true extrema, and the spin–orbit shift", "the search could add or remove outer atoms, so the element that meets the contact needn't be the one that usually ends this face"], "electron_barrier_eV": 3.37, "hole_barrier_eV": 2.24, "hse06_band_gap_eV": 5.61, "interface_energy_J_per_m2": 1.69, "values_are": "means over the cells", "cells_without_a_result": 0, "barrier_standard_error_eV": 0.19, "barrier_standard_error_is": "from these cells' scatter", "chemical_potentials_against_the_elements_eV": {"Al": -1.63, "N": -1.63, "Pt": -0.73, "Sn": -0.49}, "cells": [{"contact_face": "(0001)", "contact_strains_percent": [-6.0, -6.0], "area_angstrom2": 58.5, "formula": "Al63N63Pt25Sn32", "electron_barrier_eV": 3.56, "hole_barrier_eV": 2.05, "interface_energy_J_per_m2": 1.53, "rough_electron_barrier_at_the_opposite_face_eV": 2.81, "k_mesh": [4, 4, 1], "largest_force_eV_per_angstrom": 0.109, "relaxation_settled": true, "thickest_mixed_layer_angstrom": 0.0, "contact_atoms": 57, "contact_atoms_over_3.6_angstrom_from_the_semiconductors": 41, "structure_from_the_learned_potential": {"lattice_angstrom": [[6.212, 5.38, 0.0], [-7.765, 2.69, 0.0], [-1.626, 3.06, 43.537]], "species": ["Sn", "Sn", "Sn", "Sn", "Sn", "Sn", "Sn", "Sn", "Pt", "Pt", "Pt", "Pt", "Pt", "Al", "Al", "Al", "Al", "Al", "Al", "Al", "N", "N", "N", "N", "N", "N", "N", "Al", "Al", "Al", "Al", "Al", "Al", "Al", "N", "N", "N", "N", "N", "N", "N", "Al", "Al", "Al", "Al", "Al", "Al", "Al", "N", "N", "N", "N", "N", "N", "N", "Al", "Al", "Al", "Al", "Al", "Al", "Al", "N", "N", "N", "N", "N", "N", "N", "Al", "Al", "Al", "Al", "Al", "Al", "Al", "N", "N", "N", "N", "N", "N", "N", "Al", "Al", "Al", "Al", "Al", "Al", "Al", "N", "N", "N", "N", "N", "N", "N", "Al", "Al", "Al", "Al", "Al", "Al", "Al", "N", "N", "N", "N", "N", "N", "N", "Al", "Al", "Al", "Al", "Al", "Al", "Al", "N", "N", "N", "N", "N", "N", "N", "Al", "Al", "Al", "Al", "Al", "Al", "Al", "N", "N", "N", "N", "N", "N", "N", "Sn", "Sn", "Sn", "Sn", "Pt", "Pt", "Pt", "Pt", "Sn", "Sn", "Sn", "Sn", "Pt", "Pt", "Pt", "Pt", "Sn", "Sn", "Sn", "Sn", "Pt", "Pt", "Pt", "Pt", "Sn", "Sn", "Sn", "Sn", "Sn", "Sn", "Sn", "Sn", "Pt", "Pt", "Pt", "Pt", "Sn", "Sn", "Sn", "Sn", "Pt", "Pt", "Pt", "Pt"], "cartesian_positions_angstrom": [[-2.994, 2.577, -15.968], [4.049, 3.955, -15.969], [0.889, 1.304, -15.923], [0.111, 5.34, -15.887], [0.449, 2.884, -13.315], [-3.713, 1.555, -13.303], [-2.688, 6.118, -13.27], [-6.546, 2.715, -13.228], [0.031, 5.529, -13.098], [-2.038, 3.523, -12.56], [2.623, 4.39, -12.535], [-1.184, 0.709, -12.403], [-4.678, 4.343, -12.321], [0.008, 5.377, -10.459], [1.654, 2.689, -10.294], [3.108, 5.359, -10.257], [-1.549, 2.687, -10.257], [-3.141, 5.303, -10.247], [-4.656, 2.775, -10.228], [-0.067, 0.023, -10.211], [-1.566, 6.255, -9.777], [1.54, 6.316, -9.772], [0.049, 3.58, -9.765], [-6.252, 3.586, -9.658], [3.145, 3.587, -9.597], [-1.599, 0.915, -9.601], [-3.087, 3.566, -9.58], [0.017, 3.589, -7.802], [1.542, 6.283, -7.8], [-1.552, 6.262, -7.797], [-6.223, 3.588, -7.732], [3.113, 3.59, -7.703], [-1.566, 0.903, -7.702], [-3.095, 3.582, -7.691], [0.001, 5.378, -7.219], [-1.56, 8.049, -7.188], [-4.668, 2.683, -7.178], [1.549, 2.69, -7.175], [3.082, 5.393, -7.168], [-1.525, 2.698, -7.163], [-3.091, 5.384, -7.162], [-4.664, 2.683, -5.264], [-3.097, 5.383, -5.257], [-1.539, 2.694, -5.258], [0.001, 5.379, -5.288], [0.0, -0.01, -5.268], [1.548, 2.692, -5.264], [3.095, 5.385, -5.26], [-6.216, 3.586, -4.69], [3.106, 3.586, -4.689], [-3.107, 3.582, -4.691], [-1.546, 6.273, -4.685], [-1.552, 0.894, -4.692], [0.004, 3.594, -4.682], [1.545, 6.275, -4.684], [-6.212, 3.586, -2.781], [3.106, 3.586, -2.781], [-3.106, 3.586, -2.781], [-1.553, 6.276, -2.781], [-1.553, 0.897, -2.781], [0.0, 3.586, -2.781], [1.553, 6.276, -2.781], [-4.659, 2.69, -2.193], [-3.106, 5.38, -2.193], [-1.553, 2.69, -2.193], [0.0, 5.38, -2.193], [0.0, 0.0, -2.193], [1.553, 2.69, -2.193], [3.106, 5.38, -2.193], [-4.659, 2.69, -0.294], [-3.106, 5.38, -0.294], [-1.553, 2.69, -0.294], [0.0, 5.38, -0.294], [0.0, 0.0, -0.294], [1.553, 2.69, -0.294], [3.106, 5.38, -0.294], [-6.212, 3.586, 0.294], [3.106, 3.586, 0.294], [-3.106, 3.586, 0.294], [-1.553, 6.276, 0.294], [-1.553, 0.897, 0.294], [0.0, 3.586, 0.294], [1.553, 6.276, 0.294], [-6.212, 3.586, 2.193], [3.106, 3.586, 2.193], [-3.106, 3.586, 2.193], [-1.553, 6.276, 2.193], [-1.553, 0.897, 2.193], [0.0, 3.586, 2.193], [1.553, 6.276, 2.193], [-4.659, 2.69, 2.781], [-3.106, 5.38, 2.781], [-1.553, 2.69, 2.781], [0.0, 5.38, 2.781], [0.0, 0.0, 2.781], [1.553, 2.69, 2.781], [3.106, 5.38, 2.781], [-4.659, 2.69, 4.681], [-3.104, 5.382, 4.68], [-1.551, 2.689, 4.68], [-0.0, 5.38, 4.682], [0.001, -0.001, 4.679], [1.554, 2.688, 4.681], [3.108, 5.379, 4.68], [-6.215, 3.584, 5.279], [3.106, 3.586, 5.275], [-3.105, 3.589, 5.267], [-1.553, 6.279, 5.28], [-1.551, 0.895, 5.277], [0.001, 3.585, 5.273], [1.554, 6.274, 5.269], [-3.105, 3.593, 7.162], [1.554, 6.272, 7.165], [0.003, 3.586, 7.171], [3.106, 3.587, 7.172], [-1.551, 0.898, 7.174], [-6.214, 3.581, 7.179], [-1.554, 6.278, 7.182], [-4.653, 2.687, 7.749], [-1.556, 2.692, 7.757], [0.0, 5.379, 7.763], [-3.109, 5.384, 7.772], [3.11, 5.38, 7.767], [1.556, 2.684, 7.769], [6.206, 5.38, 7.803], [-4.622, 2.665, 9.636], [-1.555, 2.726, 9.649], [-3.12, 5.375, 9.672], [0.029, 5.367, 9.664], [3.096, 5.394, 9.665], [1.542, 2.687, 9.668], [6.202, 5.375, 9.71], [1.559, 6.273, 10.219], [0.001, 3.576, 10.213], [-6.185, 3.56, 10.234], [-3.113, 3.599, 10.228], [-1.552, 6.254, 10.258], [3.098, 3.605, 10.247], [-1.57, 0.924, 10.27], [-5.796, 3.382, 12.317], [-1.402, 5.803, 12.36], [-1.786, 1.42, 12.362], [2.847, 3.688, 12.409], [1.321, 6.166, 12.457], [0.165, 3.379, 12.438], [-3.14, 3.761, 12.46], [6.176, 5.389, 13.839], [0.354, 6.394, 14.988], [0.681, 2.657, 14.98], [-3.092, 3.89, 15.083], [3.88, 5.129, 15.201], [0.122, 0.342, 16.519], [-3.747, 1.644, 16.524], [3.025, 2.926, 16.433], [-0.762, 4.388, 16.48], [-1.451, 2.116, 17.846], [-5.335, 3.405, 17.864], [1.587, 4.782, 17.865], [-2.326, 6.144, 17.782], [0.067, 0.294, 19.307], [-3.803, 1.622, 19.367], [3.154, 2.986, 19.311], [-0.732, 4.346, 19.337], [0.825, 2.542, 20.428], [-3.057, 3.891, 20.437], [3.963, 5.201, 20.442], [0.061, 6.578, 20.438], [0.066, 0.293, 22.307], [-3.808, 1.632, 22.297], [3.157, 2.969, 22.31], [-0.73, 4.341, 22.306], [0.818, 2.54, 23.395], [-3.051, 3.87, 23.422], [3.95, 5.208, 23.4], [0.074, 6.578, 23.41], [-1.507, 2.058, 24.908], [-5.39, 3.452, 24.924], [1.61, 4.789, 24.89], [-2.239, 6.117, 24.894], [0.809, 2.561, 26.24], [-3.034, 3.883, 26.262], [3.955, 5.182, 26.256], [0.07, 6.598, 26.284]]}, "structure_relaxed_in_r2scan": {"lattice_angstrom": [[6.212, 5.38, 0.0], [-7.765, 2.69, 0.0], [-1.716, 3.121, 43.542]], "species": ["Sn", "Sn", "Sn", "Sn", "Sn", "Sn", "Sn", "Sn", "Pt", "Pt", "Pt", "Pt", "Pt", "Al", "Al", "Al", "Al", "Al", "Al", "Al", "N", "N", "N", "N", "N", "N", "N", "Al", "Al", "Al", "Al", "Al", "Al", "Al", "N", "N", "N", "N", "N", "N", "N", "Al", "Al", "Al", "Al", "Al", "Al", "Al", "N", "N", "N", "N", "N", "N", "N", "Al", "Al", "Al", "Al", "Al", "Al", "Al", "N", "N", "N", "N", "N", "N", "N", "Al", "Al", "Al", "Al", "Al", "Al", "Al", "N", "N", "N", "N", "N", "N", "N", "Al", "Al", "Al", "Al", "Al", "Al", "Al", "N", "N", "N", "N", "N", "N", "N", "Al", "Al", "Al", "Al", "Al", "Al", "Al", "N", "N", "N", "N", "N", "N", "N", "Al", "Al", "Al", "Al", "Al", "Al", "Al", "N", "N", "N", "N", "N", "N", "N", "Al", "Al", "Al", "Al", "Al", "Al", "Al", "N", "N", "N", "N", "N", "N", "N", "Sn", "Sn", "Sn", "Sn", "Pt", "Pt", "Pt", "Pt", "Sn", "Sn", "Sn", "Sn", "Pt", "Pt", "Pt", "Pt", "Sn", "Sn", "Sn", "Sn", "Pt", "Pt", "Pt", "Pt", "Sn", "Sn", "Sn", "Sn", "Sn", "Sn", "Sn", "Sn", "Pt", "Pt", "Pt", "Pt", "Sn", "Sn", "Sn", "Sn", "Pt", "Pt", "Pt", "Pt"], "cartesian_positions_angstrom": [[-2.934, 2.507, -16.011], [4.122, 3.875, -16.031], [0.96, 1.26, -16.022], [0.223, 5.299, -15.921], [0.496, 2.882, -13.363], [-3.638, 1.751, -13.229], [-2.762, 6.165, -13.27], [-6.548, 2.682, -13.413], [0.056, 5.518, -13.131], [-1.942, 3.673, -12.484], [2.61, 4.547, -12.532], [-1.12, 0.701, -12.439], [-4.725, 4.349, -12.353], [-0.002, 5.368, -10.479], [1.65, 2.685, -10.29], [3.093, 5.352, -10.244], [-1.549, 2.699, -10.251], [-3.142, 5.296, -10.257], [-4.659, 2.769, -10.235], [-0.074, 0.022, -10.247], [-1.572, 6.259, -9.767], [1.527, 6.313, -9.749], [0.058, 3.582, -9.735], [-6.262, 3.579, -9.66], [3.144, 3.578, -9.582], [-1.604, 0.915, -9.603], [-3.098, 3.561, -9.559], [0.018, 3.59, -7.807], [1.535, 6.285, -7.81], [-1.555, 6.262, -7.818], [-6.228, 3.586, -7.751], [3.114, 3.585, -7.711], [-1.569, 0.902, -7.72], [-3.101, 3.581, -7.695], [-0.004, 5.38, -7.207], [-1.564, 8.05, -7.182], [-4.674, 2.684, -7.167], [1.549, 2.686, -7.165], [3.079, 5.392, -7.164], [-1.528, 2.697, -7.157], [-3.091, 5.384, -7.151], [-4.667, 2.684, -5.267], [-3.098, 5.383, -5.259], [-1.541, 2.693, -5.262], [-0.002, 5.38, -5.291], [-0.002, -0.011, -5.275], [1.547, 2.689, -5.267], [3.093, 5.386, -5.265], [-6.218, 3.585, -4.684], [3.105, 3.587, -4.684], [-3.107, 3.582, -4.686], [-1.547, 6.274, -4.678], [-1.554, 0.894, -4.686], [0.004, 3.594, -4.678], [1.544, 6.275, -4.679], [-6.212, 3.586, -2.781], [3.106, 3.586, -2.781], [-3.106, 3.586, -2.781], [-1.553, 6.276, -2.781], [-1.553, 0.897, -2.781], [0.0, 3.586, -2.781], [1.553, 6.276, -2.781], [-4.659, 2.69, -2.193], [-3.106, 5.38, -2.193], [-1.553, 2.69, -2.193], [0.0, 5.38, -2.193], [0.0, 0.0, -2.193], [1.553, 2.69, -2.193], [3.106, 5.38, -2.193], [-4.659, 2.69, -0.294], [-3.106, 5.38, -0.294], [-1.553, 2.69, -0.294], [0.0, 5.38, -0.294], [0.0, 0.0, -0.294], [1.553, 2.69, -0.294], [3.106, 5.38, -0.294], [-6.212, 3.586, 0.294], [3.106, 3.586, 0.294], [-3.106, 3.586, 0.294], [-1.553, 6.276, 0.294], [-1.553, 0.897, 0.294], [0.0, 3.586, 0.294], [1.553, 6.276, 0.294], [-6.212, 3.586, 2.193], [3.106, 3.586, 2.193], [-3.106, 3.586, 2.193], [-1.553, 6.276, 2.193], [-1.553, 0.897, 2.193], [0.0, 3.586, 2.193], [1.553, 6.276, 2.193], [-4.659, 2.69, 2.781], [-3.106, 5.38, 2.781], [-1.553, 2.69, 2.781], [0.0, 5.38, 2.781], [0.0, 0.0, 2.781], [1.553, 2.69, 2.781], [3.106, 5.38, 2.781], [-4.66, 2.691, 4.687], [-3.105, 5.383, 4.686], [-1.552, 2.691, 4.687], [-0.0, 5.381, 4.687], [-0.0, 0.0, 4.683], [1.552, 2.689, 4.687], [3.107, 5.38, 4.685], [-6.216, 3.585, 5.272], [3.105, 3.587, 5.267], [-3.106, 3.59, 5.264], [-1.553, 6.28, 5.274], [-1.55, 0.896, 5.269], [0.001, 3.588, 5.267], [1.554, 6.276, 5.263], [-3.108, 3.594, 7.168], [1.553, 6.276, 7.167], [0.003, 3.588, 7.173], [3.106, 3.589, 7.173], [-1.55, 0.899, 7.175], [-6.216, 3.582, 7.181], [-1.554, 6.281, 7.184], [-4.656, 2.688, 7.736], [-1.555, 2.694, 7.738], [0.001, 5.381, 7.748], [-3.109, 5.388, 7.756], [3.11, 5.384, 7.749], [1.557, 2.685, 7.752], [6.206, 5.382, 7.794], [-4.628, 2.668, 9.64], [-1.555, 2.733, 9.641], [-3.123, 5.374, 9.669], [0.028, 5.366, 9.662], [3.091, 5.401, 9.654], [1.54, 2.691, 9.661], [6.203, 5.376, 9.716], [1.555, 6.276, 10.203], [0.002, 3.577, 10.192], [-6.186, 3.567, 10.215], [-3.115, 3.598, 10.194], [-1.553, 6.252, 10.24], [3.096, 3.611, 10.218], [-1.572, 0.931, 10.247], [-5.817, 3.449, 12.324], [-1.408, 5.792, 12.352], [-1.784, 1.423, 12.346], [2.83, 3.759, 12.389], [1.32, 6.216, 12.452], [0.172, 3.34, 12.434], [-3.15, 3.746, 12.456], [6.142, 5.379, 13.799], [0.385, 6.417, 14.992], [0.696, 2.675, 14.994], [-3.091, 3.868, 15.085], [3.911, 5.141, 15.272], [0.172, 0.317, 16.467], [-3.737, 1.644, 16.527], [3.056, 2.928, 16.416], [-0.75, 4.401, 16.458], [-1.42, 2.121, 17.817], [-5.325, 3.406, 17.835], [1.589, 4.777, 17.854], [-2.293, 6.136, 17.786], [0.074, 0.29, 19.269], [-3.796, 1.63, 19.355], [3.166, 2.982, 19.284], [-0.713, 4.335, 19.348], [0.846, 2.527, 20.411], [-3.044, 3.889, 20.407], [3.971, 5.205, 20.418], [0.068, 6.584, 20.406], [0.052, 0.284, 22.282], [-3.824, 1.64, 22.288], [3.155, 2.969, 22.292], [-0.736, 4.332, 22.298], [0.82, 2.528, 23.374], [-3.058, 3.877, 23.415], [3.934, 5.213, 23.379], [0.06, 6.572, 23.395], [-1.516, 2.057, 24.876], [-5.399, 3.446, 24.889], [1.609, 4.787, 24.852], [-2.256, 6.12, 24.874], [0.812, 2.564, 26.2], [-3.055, 3.867, 26.246], [3.957, 5.182, 26.25], [0.072, 6.597, 26.249]]}}, {"contact_face": "(0001)", "contact_strains_percent": [6.6, 6.6], "area_angstrom2": 75.2, "formula": "Al82N81Pt25Sn37", "electron_barrier_eV": 3.18, "hole_barrier_eV": 2.43, "interface_energy_J_per_m2": 1.84, "rough_electron_barrier_at_the_opposite_face_eV": 2.5, "k_mesh": [4, 4, 1], "largest_force_eV_per_angstrom": 0.025, "relaxation_settled": true, "thickest_mixed_layer_angstrom": 0.0, "contact_atoms": 62, "contact_atoms_over_3.6_angstrom_from_the_semiconductors": 43, "structure_from_the_learned_potential": {"lattice_angstrom": [[9.318, 0.0, 0.0], [4.659, 8.069, 0.0], [-4.314, -2.805, 42.038]], "species": ["Sn", "Sn", "Sn", "Sn", "Sn", "Sn", "Sn", "Sn", "Pt", "Pt", "Pt", "Pt", "Pt", "Al", "Al", "Al", "Al", "Al", "Al", "Al", "Al", "Al", "N", "N", "N", "N", "N", "N", "N", "N", "N", "Al", "Al", "Al", "Al", "Al", "Al", "Al", "Al", "Al", "N", "N", "N", "N", "N", "N", "N", "N", "N", "Al", "Al", "Al", "Al", "Al", "Al", "Al", "Al", "Al", "N", "N", "N", "N", "N", "N", "N", "N", "N", "Al", "Al", "Al", "Al", "Al", "Al", "Al", "Al", "Al", "N", "N", "N", "N", "N", "N", "N", "N", "N", "Al", "Al", "Al", "Al", "Al", "Al", "Al", "Al", "Al", "N", "N", "N", "N", "N", "N", "N", "N", "N", "Al", "Al", "Al", "Al", "Al", "Al", "Al", "Al", "Al", "N", "N", "N", "N", "N", "N", "N", "N", "N", "Al", "Al", "Al", "Al", "Al", "Al", "Al", "Al", "Al", "N", "N", "N", "N", "N", "N", "N", "N", "N", "Al", "Al", "Al", "Al", "Al", "Al", "Al", "Al", "Al", "N", "N", "N", "N", "N", "N", "N", "N", "N", "Al", "Al", "Al", "Al", "Al", "Al", "Al", "Al", "Al", "N", "N", "N", "N", "N", "N", "N", "N", "N", "Al", "Sn", "Sn", "Sn", "Sn", "Pt", "Sn", "Pt", "Pt", "Pt", "Sn", "Sn", "Sn", "Sn", "Pt", "Pt", "Pt", "Pt", "Sn", "Sn", "Sn", "Sn", "Sn", "Sn", "Sn", "Sn", "Pt", "Pt", "Pt", "Pt", "Sn", "Sn", "Sn", "Sn", "Pt", "Pt", "Pt", "Pt", "Sn", "Sn", "Sn", "Sn", "Sn", "Sn", "Sn", "Sn", "Pt", "Pt", "Pt", "Pt"], "cartesian_positions_angstrom": [[6.208, 6.209, -15.337], [8.486, 2.261, -15.341], [3.926, 2.26, -15.34], [10.866, 6.268, -15.197], [10.863, 3.654, -13.204], [13.139, 7.589, -13.206], [8.595, 7.588, -13.205], [6.205, 3.585, -13.08], [6.206, 6.248, -12.67], [8.512, 2.254, -12.672], [3.898, 2.254, -12.671], [10.87, 6.278, -12.373], [1.549, 0.897, -12.306], [6.212, 5.408, -10.292], [7.789, 2.675, -10.292], [4.636, 2.675, -10.293], [12.345, 5.426, -10.271], [10.872, 7.975, -10.275], [9.4, 5.428, -10.27], [1.554, 2.612, -10.258], [3.04, 0.04, -10.256], [0.069, 0.038, -10.255], [6.212, 3.586, -9.762], [7.796, 6.288, -9.726], [9.344, 3.606, -9.727], [3.081, 3.606, -9.726], [4.665, 0.863, -9.726], [4.629, 6.288, -9.725], [7.761, 0.863, -9.727], [1.554, 0.896, -9.5], [10.873, 6.276, -9.491], [6.212, 3.586, -7.797], [9.325, 3.595, -7.766], [7.776, 6.278, -7.765], [3.098, 3.595, -7.765], [7.76, 0.886, -7.766], [4.663, 0.886, -7.765], [4.647, 6.278, -7.764], [1.554, 0.897, -7.64], [10.872, 6.276, -7.631], [6.212, 5.38, -7.222], [4.659, 2.689, -7.222], [7.766, 2.689, -7.222], [10.87, 2.711, -7.162], [13.959, 8.059, -7.162], [7.784, 8.058, -7.162], [9.301, 5.37, -7.157], [3.123, 5.369, -7.156], [6.212, 0.019, -7.156], [-0.009, -0.006, -5.254], [10.871, 2.701, -5.254], [12.436, 5.372, -5.25], [7.775, 8.063, -5.254], [4.66, 2.69, -5.284], [6.212, 5.378, -5.284], [10.871, 8.082, -5.25], [7.764, 2.69, -5.284], [9.307, 5.373, -5.251], [7.766, 0.903, -4.685], [9.312, 3.582, -4.685], [10.871, 6.276, -4.696], [1.553, 0.896, -4.7], [3.112, 3.581, -4.685], [4.665, 6.273, -4.685], [4.658, 0.903, -4.685], [6.212, 3.586, -4.706], [7.759, 6.272, -4.685], [7.765, 0.897, -2.781], [9.318, 3.586, -2.781], [10.871, 6.276, -2.781], [1.553, 0.897, -2.781], [3.106, 3.586, -2.781], [4.659, 6.276, -2.781], [4.659, 0.897, -2.781], [6.212, 3.586, -2.781], [7.765, 6.276, -2.781], [0.0, 0.0, -2.193], [10.871, 2.69, -2.193], [12.424, 5.38, -2.193], [7.765, 8.069, -2.193], [4.659, 2.69, -2.193], [6.212, 5.38, -2.193], [10.871, 8.069, -2.193], [7.765, 2.69, -2.193], [9.318, 5.38, -2.193], [0.0, 0.0, -0.294], [10.871, 2.69, -0.294], [12.424, 5.38, -0.294], [7.765, 8.069, -0.294], [4.659, 2.69, -0.294], [6.212, 5.38, -0.294], [10.871, 8.069, -0.294], [7.765, 2.69, -0.294], [9.318, 5.38, -0.294], [7.765, 0.897, 0.294], [9.318, 3.586, 0.294], [10.871, 6.276, 0.294], [1.553, 0.897, 0.294], [3.106, 3.586, 0.294], [4.659, 6.276, 0.294], [4.659, 0.897, 0.294], [6.212, 3.586, 0.294], [7.765, 6.276, 0.294], [7.765, 0.897, 2.193], [9.318, 3.586, 2.193], [10.871, 6.276, 2.193], [1.553, 0.897, 2.193], [3.106, 3.586, 2.193], [4.659, 6.276, 2.193], [4.659, 0.897, 2.193], [6.212, 3.586, 2.193], [7.765, 6.276, 2.193], [0.0, 0.0, 2.781], [10.871, 2.69, 2.781], [12.424, 5.38, 2.781], [7.765, 8.069, 2.781], [4.659, 2.69, 2.781], [6.212, 5.38, 2.781], [10.871, 8.069, 2.781], [7.765, 2.69, 2.781], [9.318, 5.38, 2.781], [0.001, 0.002, 4.68], [10.874, 2.69, 4.68], [12.426, 5.38, 4.679], [7.762, 8.07, 4.682], [4.662, 2.69, 4.676], [6.21, 5.382, 4.68], [10.871, 8.066, 4.681], [7.767, 2.691, 4.68], [9.318, 5.381, 4.678], [7.764, 0.896, 5.269], [9.322, 3.589, 5.273], [10.872, 6.27, 5.281], [1.55, 0.899, 5.283], [3.11, 3.586, 5.275], [4.657, 6.28, 5.28], [4.658, 0.897, 5.268], [6.211, 3.588, 5.27], [7.764, 6.274, 5.278], [4.653, 0.891, 7.161], [7.764, 0.895, 7.162], [6.212, 3.594, 7.162], [9.328, 3.592, 7.166], [3.121, 3.588, 7.168], [7.756, 6.276, 7.176], [10.874, 6.263, 7.178], [4.652, 6.287, 7.18], [1.547, 0.903, 7.185], [7.773, 2.695, 7.74], [10.867, 8.06, 7.745], [7.759, 8.069, 7.76], [6.198, 5.383, 7.769], [4.669, 2.683, 7.768], [1.569, 2.707, 7.78], [9.307, 0.011, 7.784], [9.311, 5.379, 7.788], [3.113, 5.368, 7.792], [7.755, 2.699, 9.614], [10.845, 8.056, 9.625], [3.1, 0.007, 9.656], [1.605, 2.706, 9.671], [4.705, 2.658, 9.663], [6.167, 5.381, 9.671], [9.3, 5.378, 9.682], [3.151, 5.364, 9.698], [9.292, 0.009, 9.702], [1.549, 0.92, 10.214], [7.709, 0.921, 10.22], [10.882, 6.25, 10.232], [4.651, 0.867, 10.22], [7.728, 6.278, 10.24], [6.24, 3.597, 10.226], [9.336, 3.565, 10.259], [4.647, 6.306, 10.286], [3.173, 3.569, 10.331], [9.137, 3.402, 12.101], [11.126, 6.347, 12.35], [7.311, 6.316, 12.348], [7.24, 1.105, 12.353], [1.57, 1.058, 12.394], [4.448, 0.56, 12.431], [3.875, 3.374, 12.464], [6.553, 3.712, 12.463], [4.537, 6.907, 12.501], [9.298, 5.137, 13.682], [11.338, 3.809, 14.922], [8.954, 8.041, 15.013], [13.61, 7.786, 15.015], [6.633, 3.862, 15.099], [4.217, 5.182, 16.119], [1.901, 1.216, 16.058], [8.742, 5.33, 16.298], [6.696, 1.122, 16.099], [6.489, 6.638, 16.921], [4.314, 2.492, 16.882], [11.194, 6.514, 16.894], [8.943, 2.582, 16.884], [4.234, 5.214, 18.873], [1.929, 1.223, 18.834], [8.844, 5.236, 18.952], [6.634, 1.164, 18.837], [6.51, 6.679, 19.623], [4.296, 2.558, 19.583], [11.225, 6.607, 19.623], [8.928, 2.579, 19.607], [13.52, 7.665, 21.01], [11.244, 3.642, 20.99], [8.889, 7.695, 20.968], [6.575, 3.572, 21.04], [6.567, 6.108, 22.313], [4.213, 2.11, 22.315], [11.231, 6.137, 22.357], [8.836, 2.093, 22.329], [4.232, 4.827, 23.107], [1.879, 0.781, 23.05], [8.901, 4.823, 23.101], [6.533, 0.77, 23.12], [6.561, 6.126, 24.992], [4.238, 2.137, 24.994], [11.214, 6.15, 25.05], [8.854, 2.137, 25.001], [4.239, 4.802, 25.954], [1.891, 0.772, 25.856], [8.874, 4.801, 25.956], [6.547, 0.787, 25.956]]}, "structure_relaxed_in_r2scan": {"lattice_angstrom": [[9.318, 0.0, 0.0], [4.659, 8.069, 0.0], [-4.406, -2.753, 41.982]], "species": ["Sn", "Sn", "Sn", "Sn", "Sn", "Sn", "Sn", "Sn", "Pt", "Pt", "Pt", "Pt", "Pt", "Al", "Al", "Al", "Al", "Al", "Al", "Al", "Al", "Al", "N", "N", "N", "N", "N", "N", "N", "N", "N", "Al", "Al", "Al", "Al", "Al", "Al", "Al", "Al", "Al", "N", "N", "N", "N", "N", "N", "N", "N", "N", "Al", "Al", "Al", "Al", "Al", "Al", "Al", "Al", "Al", "N", "N", "N", "N", "N", "N", "N", "N", "N", "Al", "Al", "Al", "Al", "Al", "Al", "Al", "Al", "Al", "N", "N", "N", "N", "N", "N", "N", "N", "N", "Al", "Al", "Al", "Al", "Al", "Al", "Al", "Al", "Al", "N", "N", "N", "N", "N", "N", "N", "N", "N", "Al", "Al", "Al", "Al", "Al", "Al", "Al", "Al", "Al", "N", "N", "N", "N", "N", "N", "N", "N", "N", "Al", "Al", "Al", "Al", "Al", "Al", "Al", "Al", "Al", "N", "N", "N", "N", "N", "N", "N", "N", "N", "Al", "Al", "Al", "Al", "Al", "Al", "Al", "Al", "Al", "N", "N", "N", "N", "N", "N", "N", "N", "N", "Al", "Al", "Al", "Al", "Al", "Al", "Al", "Al", "Al", "N", "N", "N", "N", "N", "N", "N", "N", "N", "Al", "Sn", "Sn", "Sn", "Sn", "Pt", "Sn", "Pt", "Pt", "Pt", "Sn", "Sn", "Sn", "Sn", "Pt", "Pt", "Pt", "Pt", "Sn", "Sn", "Sn", "Sn", "Sn", "Sn", "Sn", "Sn", "Pt", "Pt", "Pt", "Pt", "Sn", "Sn", "Sn", "Sn", "Pt", "Pt", "Pt", "Pt", "Sn", "Sn", "Sn", "Sn", "Sn", "Sn", "Sn", "Sn", "Pt", "Pt", "Pt", "Pt"], "cartesian_positions_angstrom": [[6.273, 6.258, -15.328], [8.564, 2.298, -15.328], [3.979, 2.298, -15.352], [10.922, 6.308, -15.183], [10.887, 3.64, -13.213], [13.179, 7.62, -13.191], [8.595, 7.64, -13.202], [6.216, 3.604, -13.108], [6.243, 6.223, -12.675], [8.494, 2.308, -12.681], [3.931, 2.296, -12.692], [10.882, 6.292, -12.384], [1.558, 0.912, -12.309], [6.21, 5.411, -10.316], [7.79, 2.671, -10.319], [4.632, 2.673, -10.32], [12.337, 5.432, -10.286], [10.871, 7.968, -10.287], [9.405, 5.432, -10.277], [1.55, 2.625, -10.251], [3.046, 0.028, -10.252], [0.057, 0.034, -10.253], [6.211, 3.586, -9.751], [7.797, 6.28, -9.707], [9.337, 3.613, -9.71], [3.084, 3.611, -9.716], [4.668, 0.865, -9.715], [4.626, 6.283, -9.711], [7.753, 0.865, -9.71], [1.553, 0.897, -9.502], [10.871, 6.276, -9.477], [6.211, 3.586, -7.819], [9.321, 3.597, -7.78], [7.775, 6.274, -7.779], [3.1, 3.597, -7.784], [7.756, 0.886, -7.782], [4.665, 0.886, -7.784], [4.646, 6.275, -7.782], [1.552, 0.896, -7.654], [10.87, 6.276, -7.642], [6.21, 5.379, -7.212], [4.657, 2.688, -7.214], [7.764, 2.689, -7.212], [10.87, 2.711, -7.16], [13.957, 8.058, -7.159], [7.782, 8.058, -7.159], [9.299, 5.369, -7.145], [3.123, 5.369, -7.146], [6.21, 0.02, -7.146], [-0.011, -0.006, -5.26], [10.87, 2.702, -5.26], [12.435, 5.372, -5.255], [7.775, 8.063, -5.26], [4.66, 2.69, -5.292], [6.211, 5.377, -5.29], [10.87, 8.083, -5.255], [7.762, 2.69, -5.291], [9.305, 5.372, -5.254], [7.765, 0.904, -4.679], [9.311, 3.581, -4.679], [10.87, 6.276, -4.689], [1.552, 0.896, -4.695], [3.112, 3.582, -4.679], [4.665, 6.273, -4.679], [4.658, 0.904, -4.679], [6.211, 3.586, -4.698], [7.757, 6.273, -4.679], [7.765, 0.897, -2.781], [9.318, 3.586, -2.781], [10.871, 6.276, -2.781], [1.553, 0.897, -2.781], [3.106, 3.586, -2.781], [4.659, 6.276, -2.781], [4.659, 0.897, -2.781], [6.212, 3.586, -2.781], [7.765, 6.276, -2.781], [0.0, 0.0, -2.193], [10.871, 2.69, -2.193], [12.424, 5.38, -2.193], [7.765, 8.069, -2.193], [4.659, 2.69, -2.193], [6.212, 5.38, -2.193], [10.871, 8.069, -2.193], [7.765, 2.69, -2.193], [9.318, 5.38, -2.193], [0.0, 0.0, -0.294], [10.871, 2.69, -0.294], [12.424, 5.38, -0.294], [7.765, 8.069, -0.294], [4.659, 2.69, -0.294], [6.212, 5.38, -0.294], [10.871, 8.069, -0.294], [7.765, 2.69, -0.294], [9.318, 5.38, -0.294], [7.765, 0.897, 0.294], [9.318, 3.586, 0.294], [10.871, 6.276, 0.294], [1.553, 0.897, 0.294], [3.106, 3.586, 0.294], [4.659, 6.276, 0.294], [4.659, 0.897, 0.294], [6.212, 3.586, 0.294], [7.765, 6.276, 0.294], [7.765, 0.897, 2.193], [9.318, 3.586, 2.193], [10.871, 6.276, 2.193], [1.553, 0.897, 2.193], [3.106, 3.586, 2.193], [4.659, 6.276, 2.193], [4.659, 0.897, 2.193], [6.212, 3.586, 2.193], [7.765, 6.276, 2.193], [0.0, 0.0, 2.781], [10.871, 2.69, 2.781], [12.424, 5.38, 2.781], [7.765, 8.069, 2.781], [4.659, 2.69, 2.781], [6.212, 5.38, 2.781], [10.871, 8.069, 2.781], [7.765, 2.69, 2.781], [9.318, 5.38, 2.781], [-0.0, 0.002, 4.685], [10.874, 2.69, 4.683], [12.424, 5.379, 4.683], [7.761, 8.069, 4.687], [4.66, 2.688, 4.681], [6.209, 5.381, 4.684], [10.87, 8.066, 4.686], [7.765, 2.691, 4.684], [9.318, 5.38, 4.682], [7.764, 0.897, 5.263], [9.322, 3.588, 5.268], [10.87, 6.27, 5.274], [1.551, 0.901, 5.276], [3.11, 3.586, 5.269], [4.656, 6.279, 5.27], [4.657, 0.895, 5.263], [6.211, 3.587, 5.264], [7.765, 6.273, 5.27], [4.653, 0.889, 7.164], [7.764, 0.896, 7.165], [6.21, 3.59, 7.165], [9.328, 3.592, 7.168], [3.119, 3.587, 7.171], [7.757, 6.272, 7.176], [10.872, 6.264, 7.181], [4.653, 6.284, 7.176], [1.549, 0.902, 7.187], [7.773, 2.697, 7.729], [10.867, 8.062, 7.733], [7.76, 8.064, 7.748], [6.198, 5.38, 7.751], [4.666, 2.68, 7.755], [1.566, 2.707, 7.771], [9.31, 0.007, 7.76], [9.311, 5.378, 7.78], [3.112, 5.37, 7.776], [7.756, 2.7, 9.617], [10.85, 8.065, 9.627], [3.099, 0.001, 9.656], [1.596, 2.704, 9.675], [4.694, 2.657, 9.664], [6.166, 5.374, 9.661], [9.302, 5.381, 9.688], [3.148, 5.369, 9.693], [9.3, 0.01, 9.684], [1.551, 0.913, 10.186], [7.724, 0.919, 10.184], [10.886, 6.26, 10.202], [4.649, 0.866, 10.2], [7.723, 6.268, 10.219], [6.231, 3.589, 10.193], [9.33, 3.571, 10.256], [4.653, 6.31, 10.252], [3.165, 3.573, 10.306], [9.138, 3.429, 12.106], [11.114, 6.388, 12.336], [7.3, 6.256, 12.341], [7.396, 1.079, 12.362], [1.588, 1.023, 12.392], [4.507, 0.572, 12.404], [3.81, 3.385, 12.463], [6.484, 3.622, 12.415], [4.539, 6.838, 12.482], [9.314, 5.188, 13.684], [11.332, 3.757, 14.909], [8.947, 7.946, 14.955], [13.625, 7.704, 15.009], [6.611, 3.824, 15.036], [4.27, 5.081, 16.13], [1.888, 1.126, 16.014], [8.733, 5.21, 16.273], [6.687, 1.012, 16.075], [6.515, 6.576, 16.923], [4.327, 2.394, 16.838], [11.206, 6.414, 16.872], [8.921, 2.491, 16.856], [4.274, 5.171, 18.847], [1.968, 1.198, 18.78], [8.904, 5.177, 18.909], [6.646, 1.13, 18.802], [6.559, 6.662, 19.611], [4.33, 2.506, 19.542], [11.281, 6.569, 19.588], [8.966, 2.482, 19.588], [13.54, 7.743, 20.904], [11.25, 3.677, 20.927], [8.92, 7.738, 20.895], [6.596, 3.66, 20.912], [6.546, 6.182, 22.3], [4.19, 2.191, 22.291], [11.189, 6.202, 22.312], [8.804, 2.14, 22.317], [4.197, 4.902, 23.08], [1.852, 0.829, 23.04], [8.866, 4.868, 23.098], [6.503, 0.821, 23.096], [6.523, 6.209, 24.962], [4.205, 2.233, 24.952], [11.158, 6.234, 24.992], [8.81, 2.226, 24.969], [4.195, 4.908, 25.901], [1.859, 0.866, 25.812], [8.822, 4.888, 25.93], [6.512, 0.881, 25.901]]}}], "notes_on_the_results": {"known_limit": "This design's search didn't favour stoichiometric faces.", "notes": ["the chemical potentials given are in the middle of the range that the two crystals allow; the search could add or remove atoms at those, as if from a reservoir, and the interface energy includes what that gained; had the two crystals been their only source, with pure elements left over, the same cells would give about 2.0 J/m², or less if those elements reacted in turn"]}, "run_times": ["structure search with the learned potential PET-MAD, 2 runs (183 to 225 atoms): 828 to 1,005 s each on 16 vCPUs (AMD EPYC).", "r²SCAN relaxation in our DFT code, 2 runs (183 to 225 atoms): 304 to 412 s each on 16 vCPUs (AMD EPYC).", "r²SCAN single point in our DFT code (183 atoms): 707 s on 16 vCPUs (AMD EPYC).", "r²SCAN single point in our DFT code (225 atoms): 339 s on 16 vCPUs (AMD EPYC)."]}